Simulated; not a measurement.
{"formula": "Cs3RbK2Cl6", "space_group": "C2/m", "property": "refractive index and optical absorption", "method": {"name": "r²SCAN+rVV10 by independent particles, moved to HSE06's gap, without excitons, local fields, phonons or spin–orbit coupling", "program": "dft", "known_error": "In our tests on 54 crystals with direct gaps over 1.2 eV, it missed the refractive index measured below the gap by 3% on average, while Abbe numbers were about a quarter too high, and absorption near the edge was often only half the measured."}, "notes": ["The onsets rest on HSE06's gap, which is too narrow in such halides, and leave out excitons, which lower a real edge and so take back part of that error. In our tests on five, that gap lay from 1.5 eV under the measured edge of absorption to 0.3 above it.", "The remaining notes are on the crystal's structure and ground state.", "The gap of a halide in r²SCAN+rVV10 is typically 25 to 35% too narrow, by our tests."], "structure": {"cell": {"a": 8.061, "b": 13.954, "c": 8.209, "beta": 109.11}, "sites": [["Cs", "2a", 0, 0, 0], ["Cs", "4g", 0, 0.3362, 0], ["Rb", "2d", 0, 0.5, 0.5], ["K", "4h", 0, 0.1673, 0.5], ["Cl", "4i", 0.232, 0, 0.7224], ["Cl", "8j", 0.2463, 0.329, 0.7259]], "relaxed_in": "r²SCAN+rVV10", "starting_structure": "a calculated one from the Alexandria database"}, "values": {"refractive_index_at_long_wavelengths": 1.57, "electronic_permittivity": 2.46, "refractive_index_at_589_nm": 1.59, "birefringence_at_long_wavelengths": 0.002, "birefringence_at_589_nm": 0.003, "abbe_number": 49, "onset_of_direct_absorption_at_1_per_μm_eV": 6.35, "onset_above_band_gap_eV": 0.03, "onset_of_direct_absorption_at_10_per_μm_eV": 6.9, "direct_absorption_at_589_nm_per_μm": 0, "efficiency_of_an_ideal_solar_cell_0.5_μm_thick_by_direct_absorption_percent": 0.0}, "ground_state": {"method": "r²SCAN+rVV10", "program": "dft", "energy_above_hull_meV_per_atom": 30, "magnetic_order": "none"}, "notes_on_the_results": {"notes": ["Every transition is moved up by 0.82 eV, which makes the least direct gap 6.32 eV, as in HSE06. That is also its band gap.", "The transition across r²SCAN+rVV10's least direct gap, at Γ, is allowed: its Kane energy 2|p|²/m is 5.89 eV, as a mean over polarisations. That is summed over the 3 transitions within about 0.03 eV of the lowest.", "The polarisations' onsets lie close together: their spread, from where one reaches 1 per μm to where all do, is 0.03 eV.", "Up to 13 eV, the mean ε₂, smoothed by 0.1 eV, has peaks of 3.1 at 9.0 eV, 3.9 at 10.6 eV and 2.8 at 11.6 eV."]}, "run_times": {"this_property": ["HSE06 single point with band energies (12 atoms, 18 k-points, bands at 4 k-points): 25 s on 16 vCPUs (AMD EPYC).", "r²SCAN+rVV10 single point with independent-particle optics (12 atoms, 36 k-points, 129 bands, k·p interpolation between the k-points): 2.6 min on 4 vCPUs (Intel Xeon).", "r²SCAN+rVV10 single point with independent-particle optics (12 atoms, 36 k-points, 1 k-point for the optics, 45 empty bands): 78 s on 4 vCPUs (Intel Xeon).", "Together these used 22 vCPU-minutes."]}}